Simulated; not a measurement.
{"formula": "Ba2CuWO6", "space_group": "I4/mmm", "property": "band gap", "method": {"name": "HSE06, without phonons or spin–orbit coupling, but for the values that name the coupling", "program": "dft", "known_error": "In our tests on nine magnetic oxides of copper, HSE06's gap was always wider than the measured one, by 1.4 eV on average."}, "notes": ["Whether the gap is direct is judged in the zone of the magnetic cell, which is twice as large as the crystal's primitive cell and folds its bands.", "Excitations within a partly filled d shell can absorb light far below this gap.", "That is with the moments along c, and is only an estimate, since a magnet's band edges may be other states in the two methods.", "The remaining notes are on the crystal's structure and ground state.", "A measured crystal that otherwise matches it is reported with a distortion to a lower symmetry, which the calculated one lacks.", "r²SCAN can choose the wrong magnetic order, or give one to a crystal that really has none."], "structure": {"cell": {"a": 5.543, "c": 8.779}, "sites": [["Ba", "4d", 0, 0.5, 0.25], ["Cu", "2a", 0, 0, 0], ["W", "2b", 0, 0, 0.5], ["O", "4e", 0, 0, 0.2821], ["O", "8h", 0.2536, 0.2536, 0]], "relaxed_in": "r²SCAN", "starting_structure": "a calculated one from the Materials Project"}, "values": {"band_gap_eV": 3.7, "gap_type": "indirect", "least_direct_gap_eV": 3.81, "band_gap_with_spin_orbit_eV": 3.7, "sizes_of_the_largest_moments_within_atomic_spheres_μB": {"Cu": 0.78}}, "ground_state": {"method": "r²SCAN", "program": "dft", "energy_above_hull_meV_per_atom": 12, "band_gap_eV": 1.38, "band_gap_with_spin_orbit_eV": 1.38, "magnetic_order": "antiferromagnetic"}, "notes_on_the_results": {"notes": ["Spin–orbit coupling doesn't change the gap in r²SCAN on this structure, and so is taken not to change HSE06's."]}, "run_times": {"this_property": ["HSE06 single point with band energies (20 atoms, 30 k-points, bands at 5 k-points, spin-polarised): 4.8 min on 16 vCPUs (Intel Xeon)."]}}